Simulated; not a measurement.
{"material": "amorphous Ge₂₈Te₆₀Se₁₂", "nominal_atomic_percent": {"Ge": 28.0, "Se": 12.0, "Te": 60.0}, "how_its_cells_were_made": "A learned potential (a NEP) cooled 6 melts of about 100 atoms (starting temperature 1200 K) at 0.7 K/ps, under 0.3 GPa, and another, PET-MAD, annealed them. VASP, in r²SCAN+rVV10 without spin, then relaxed each glass's atoms and volume at 0 K. The melts were cooled under a load, which was chosen to bring six trial glasses near their measured densities. So fast a quench leaves more disorder than a real glass has, and the composition may really crystallise or unmix.", "cell": "Number 1 of 6. One cell's values scatter about the glass's.", "atoms_in_the_cell": {"Ge": 28, "Se": 12, "Te": 60}, "structure": {"method": "A learned potential's quench, last relaxed in r²SCAN+rVV10 by our DFT code.", "cubic_cell_side_angstrom": 15.011, "positions_angstrom": {"Ge": [[4.48, 13.9, 6.16], [2.02, 12.1, 2.94], [5.35, 13.74, 1.16], [4.67, 7.97, 4.04], [9.7, 11.35, 0.59], [5.05, 0.09, 9.76], [14.47, 13.06, 11.38], [12.99, 4.33, 13.51], [9.23, 10.66, 9.23], [0.45, 7.1, 8.37], [5.51, 12.28, 12.33], [11.76, 7.61, 7.54], [8.59, 0.49, 0.64], [9.25, 9.89, 6.14], [2.22, 12.84, 14.21], [7.5, 3.29, 3.19], [14.27, 11.28, 0.73], [13.85, 4.51, 5.94], [1.2, 5.64, 3.14], [3.95, 7.24, 0.67], [7.68, 0.34, 12.52], [9.69, 1.75, 5.83], [6.95, 5.59, 2.4], [5.92, 0.8, 5.49], [0.47, 13.64, 7.77], [0.62, 3.14, 0.35], [11.78, 11.15, 13.06], [14.24, 3.9, 9.81]], "Se": [[1.75, 3.42, 2.43], [1.73, 10.9, 0.68], [7.49, 9.69, 7.67], [11.68, 6.29, 13.26], [11.69, 12.54, 0.04], [9.32, 2.37, 1.97], [5.2, 11.78, 14.62], [4.78, 5.16, 1.53], [10.69, 11.36, 7.25], [10.33, 7.83, 5.64], [8.28, 3.68, 5.45], [7.71, 13.08, 11.86]], "Te": [[10.87, 5.61, 1.92], [11.86, 5.0, 7.55], [1.38, 9.82, 4.2], [6.97, 6.87, 4.66], [6.23, 7.85, 12.41], [2.64, 14.71, 1.17], [0.61, 5.13, 13.5], [8.6, 6.44, 0.55], [5.74, 13.07, 8.28], [10.02, 0.87, 13.48], [7.99, 5.28, 8.85], [12.48, 7.52, 0.41], [1.92, 14.28, 5.67], [5.26, 12.11, 4.39], [12.49, 2.79, 11.54], [2.84, 6.27, 5.11], [13.05, 3.22, 0.87], [9.48, 9.98, 13.32], [13.75, 6.13, 3.9], [7.23, 4.76, 13.08], [13.76, 9.49, 2.8], [5.17, 3.56, 11.58], [3.67, 7.16, 13.12], [3.72, 14.12, 11.78], [5.62, 2.82, 7.15], [5.55, 10.14, 10.86], [11.94, 12.62, 10.93], [5.19, 9.21, 1.79], [10.82, 8.43, 9.85], [13.07, 13.86, 6.77], [14.17, 6.51, 10.54], [5.36, 1.79, 3.14], [4.09, 9.97, 5.78], [2.7, 8.26, 8.8], [1.49, 3.44, 11.45], [8.52, 13.23, 2.08], [14.62, 13.73, 13.91], [8.13, 10.55, 3.87], [13.07, 11.89, 4.73], [0.8, 10.84, 10.95], [3.45, 1.69, 8.51], [1.12, 4.77, 7.24], [10.27, 9.59, 2.4], [5.85, 6.92, 8.47], [7.21, 1.73, 10.3], [8.25, 14.63, 5.46], [11.71, 1.77, 4.14], [10.52, 1.88, 8.33], [0.24, 0.13, 9.93], [9.16, 14.74, 9.29], [1.38, 7.29, 1.17], [3.75, 5.69, 9.89], [14.02, 8.78, 7.03], [2.09, 1.48, 13.93], [6.14, 0.93, 14.62], [9.19, 6.18, 11.14], [13.88, 9.63, 13.47], [13.82, 1.91, 5.89], [1.65, 11.42, 8.34], [14.55, 13.35, 2.88]]}}, "density": {"method": "The volume that VASP's r²SCAN+rVV10 gave after the learned potential's quench.", "known_error": "It was about 4% under the measured density in 32 chalcogenide glasses and films.", "g_per_cm3": 5.22}, "thermal_conductivity": {"method": "Calculated by the harmonic theory of Allen and Feldman, in r²SCAN+rVV10 without spin, by our plane-wave PAW DFT code. That relaxed the cell's atoms again at its volume, to 0.003 eV/Å, and found its force constants by perturbation theory, at 300 eV and Γ. They were interpolated to 4×4×4 wavevectors. The long-ranged forces of the Born charges are left out in this cell, where the filled and empty levels at that k-point, which may be a defect's, lie within 0.5 eV, and the levels there are smeared by 0.05 eV. A mode's diffusivity sums its couplings to the others by the heat flux, and we gave that sum's delta function a Gaussian's standard deviation of 0.3 meV, which is four spacings of the lower half of the modes. The modes have Bose–Einstein statistics, and the structure is frozen at every temperature. Anharmonicity, the long free paths of sound waves, any electrons' heat and a film's interfaces are left out.", "known_error": "It usually reads low, and it failed its check on changes. For about 35 chalcogenide glasses and films at room temperature, it gave a median of about 0.75 of the measured value, and 0.6 to 1.15 for eight in ten. Most bulk selenides read about 0.7, as did Ge₂Sb₂Te₅, the best-measured film, while one laboratory's films and two Te-rich glasses mostly read high. It followed the changes among bulk Ge–Ga–Se glasses, but among like tellurides it did worse than assuming none. Other temperatures are unchecked, and many such glasses soften or crystallise below 600 K.", "cautions": ["Some of these results are doubtful; see the notes after them."], "at_300_k_w_per_m_k": 0.13, "along_x_y_and_z_at_300_k_w_per_m_k": [0.132, 0.121, 0.136], "by_temperature_w_per_m_k": {"100 K": 0.122, "150 K": 0.127, "200 K": 0.128, "250 K": 0.129, "300 K": 0.13, "400 K": 0.13, "500 K": 0.13, "600 K": 0.131}, "notes_on_the_results": {"cautions": ["In this cell, some interpolated modes away from Γ are imaginary, and are left out."]}}, "run_times": ["r²SCAN+rVV10 relaxation, perturbation theory and Allen–Feldman sums in our DFT code (100 atoms): 3,179 s on 16 vCPUs (AMD EPYC)."]}